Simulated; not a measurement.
{"formula": "Mg2InGa2", "space_group": "P4/mbm", "property": "surface energy and work function", "of": {"face": "(1 0 0)", "termination": "half a plane of In, with Ga at 0.93 Å beneath it as cut"}, "method": {"name": "r²SCAN on a slab", "program": "dft", "known_error": "In our r²SCAN tests, work functions were 0.2 eV too low on average and up to 0.7 (37 faces of 16 crystals), and five elements' mean surface energies within 21% of measurement; compounds' are untested."}, "notes": ["The surface stress is rough: in our test on one face of a metal, it went from 0.8 to 1.9 N/m with the mesh and the thickness.", "The cut leaves half of one plane on each side, and a face that ends in a whole plane can have very different values.", "The cut breaks 15.8 Mg–Ga (2.90 Å), 15.8 Mg–In (3.32 Å), 7.9 In–Ga (3.19 Å) and 3.9 Ga–Ga (2.62 Å) bonds per nm², for the two new faces together.", "The slab is bare and stoichiometric. A learned potential (PET-OMat) chose its cut and starting positions, from which r²SCAN relaxed it, with its middle held. A reconstruction may have been missed, and no other thickness was tried."], "structure": {"cell": {"a": 7.964, "c": 3.18}, "sites": [["Mg", "4g", 0.1817, 0.6817, 0], ["In", "2b", 0, 0, 0.5], ["Ga", "4h", 0.3838, 0.8838, 0.5]], "relaxed_in": "r²SCAN", "starting_structure": "a calculated one from the Alexandria database", "slab": {"atoms": 40, "thickness_A": 15.9, "surface_cell": {"a": 3.18, "b": 15.93, "gamma": 90.0}}}, "values": {"surface_energy_J_per_m2": 0.61, "work_function_eV": 4.05, "tensile_surface_stress_averaged_over_directions_N_per_m": 0.9, "outer_atoms_move_out_from_slab_middle_A": {"In": -0.17}}, "ground_state": {"method": "r²SCAN", "program": "dft", "energy_above_hull_meV_per_atom": 66, "magnetic_order": "none"}, "notes_on_the_results": {"notes": ["Another cut of this face gives 0.62 J/m², as the mean of its two sides."]}, "run_times": {"this_property": ["The learned potential PET-OMat, first guess at the structure, which DFT may not use (10 atoms): 8 s on 4 vCPUs (AMD EPYC).", "The learned potential PET-OMat, screening and relaxations of candidate slabs, 3 runs (at most 112 atoms): from 46 s (1 face) to 4.9 min (9 faces) on 16 vCPUs, summing to 7.4 min.", "r²SCAN relaxation in a fixed cell, 6 runs (cell with vacuum): from 22 s (20 atoms, 60 k-points, 4 steps) to 2.4 min (60 atoms, 24 k-points, 7 steps) on 16 vCPUs, summing to 7.7 min.", "r²SCAN single point, 11 runs: from 19 s (10 atoms, 1,020 k-points) to 2.3 min (40 atoms, 68 k-points, cell with vacuum) on 16 vCPUs, summing to 13 min.", "Together these used 7.6 vCPU-hours.", "These runs were for 6 cuts of its faces together."]}}